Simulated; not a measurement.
{"formula": "CaYAlO4", "space_group": "I4mm", "property": "lattice thermal conductivity", "of": {"temperature_K": 300}, "method": {"name": "harmonic phonons by finite displacements in r²SCAN", "program": "Our DFT code for the forces and phonopy 4.13 for the interpolation, with our own scripts for the force constants and sums", "known_error": "In our tests of r²SCAN, 11 of 136 crystals with a measured structure had an imaginary mode, and in 7 crystals whose lowest mode was at 20i to 73i cm⁻¹, VASP's lay within 9 cm⁻¹ of it."}, "notes": ["Wavevectors q are in the reciprocal axes of the conventional cell.", "The remaining notes are on the crystal's structure and ground state.", "The gap in r²SCAN is typically 20 to 30% too narrow, by our tests."], "structure": {"cell": {"a": 3.639, "c": 11.803}, "sites": [["Ca", "2a", 0, 0, 0], ["Y", "2a", 0, 0, 0.2847], ["Al", "2a", 0, 0, 0.6378], ["O", "2a", 0, 0, 0.4735], ["O", "2a", 0, 0, 0.8108], ["O", "4b", 0, 0.5, 0.1487]], "relaxed_in": "r²SCAN", "starting_structure": "a calculated one from the Materials Project"}, "values": {"conductivity_W_per_m_K": null}, "ground_state": {"method": "r²SCAN", "program": "our DFT code", "energy_above_hull_meV_per_atom": 16, "magnetic_order": "none"}, "notes_on_the_results": {"notes": ["No conductivity was calculated, since the Boltzmann equation needs every phonon to be real.", "There are imaginary modes at 2 of the 10 wavevectors that were calculated. The lowest calculated mode is 97i cm⁻¹ at q = (1/2, 1/2, 0). It has 75% of its kinetic energy on O and 24% on Y. O moves furthest. So the crystal would distort at 0 K, unless zero-point motion prevents it. Heat can make such a structure stable, which harmonic phonons can't show."]}, "run_times": {"this_property": ["Our DFT code, r²SCAN single point, 40 runs: from 9 s (7 atoms, 256 k-points) to 25 s (14 atoms, 128 k-points) on 4 vCPUs (AMD EPYC), summing to 12 min.", "Our DFT code, r²SCAN single point, 44 runs (28 atoms, 64 k-points): 9 to 17 s each on 16 vCPUs (AMD EPYC), summing to 9.5 min.", "Our DFT code, r²SCAN DFPT permittivity and Born charges with their ground state (7 atoms, 147 k-points, further k-points of its own for the field's response): 6 s on 4 vCPUs (AMD EPYC).", "phonopy, phonon spectrum and thermal properties from given force constants (7 atoms): 2 s on 4 vCPUs (AMD EPYC).", "phonopy, phonon density of states from given force constants (7 atoms): 2 s on 4 vCPUs (AMD EPYC).", "Together these used 3.3 vCPU-hours."]}}